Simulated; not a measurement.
{"formula": "CdS", "space_group": "P6_3mc", "property": "point defect", "of": {"defect": "S on Cd's site", "site": ["Cd", "2b", "1/3", "2/3", 0.2502]}, "method": {"name": "HSE06 supercell at one k-point, with the atoms held where r²SCAN+rVV10 left them after a search in PBEsol, and corrected for its size", "program": "VASP 6.6.1, with our DFT code for the band gap and the permittivities, and pydefect 0.10.1 for the correction", "known_error": "This sort of defect wasn't checked systematically, but donors' levels deeper than 0.1 eV were 0.3 eV from measured ones on average, and anion vacancies' 0.5 eV."}, "notes": ["Charges from +4 to −2 were calculated, in a supercell of 56 atoms whose images lie 11.0 Å apart. There, at one mean-value k-point, away from Γ, VASP relaxed 28 defect structures with PBEsol, and then, with r²SCAN+rVV10, the best at each charge that the defect held. A relaxation stops, often at its first step in the second functional, once it is predicted to gain under 4 meV more in the first or 8 meV in the second, and that gain is counted. One that runs out of steps may have up to 50 meV left. The size correction (after Kumagai and Oba) uses a static permittivity of 8.7 to 9.0 by axis. Of two sites it is on the one that is lowest at a charge of +4, by 0.11 eV in PBEsol. Its other charges were started only there, and on another site its levels may differ.", "Only the nearest neighbours are listed, so longer bonds may be left out.", "The remaining notes are on the crystal's structure and ground state.", "A crystal with this formula and space group has been made, but this one began from another, predicted structure, and needn't have the same arrangement of atoms.", "The gap in r²SCAN+rVV10 is typically 20 to 30% too narrow, by our tests."], "caution": "Some of these results are doubtful; see the notes after them.", "structure": {"cell": {"a": 4.141, "c": 13.489}, "sites": [["Cd", "2a", 0, 0, 0], ["Cd", "2b", "1/3", "2/3", 0.2502], ["S", "2a", 0, 0, 0.188], ["S", "2b", "1/3", "2/3", 0.4382]], "relaxed_in": "r²SCAN+rVV10", "starting_structure": "a calculated one from the Alexandria database"}, "values": {"host_band_gap_eV": 2.18, "stable_charges": [2, 1, 0, -1, -2], "transition_levels": [{"charges": "+2/+1", "above_valence_band_eV": 0.11, "below_conduction_band_eV": 2.07}, {"charges": "+1/0", "above_valence_band_eV": 0.84, "below_conduction_band_eV": 1.34}, {"charges": "0/-1", "above_valence_band_eV": 1.82, "below_conduction_band_eV": 0.36}, {"charges": "-1/-2", "above_valence_band_eV": 2.01, "below_conduction_band_eV": 0.18}]}, "ground_state": {"method": "r²SCAN+rVV10", "program": "our DFT code", "energy_above_hull_meV_per_atom": 0, "magnetic_order": "none"}, "notes_on_the_results": {"notes": ["VASP then ran HSE06 on five of the defect's structures and on the perfect cell, with the atoms held. Those are the states that were stable in r²SCAN or might become so, and the hybrid hasn't tested any other charge. The valence-band top is the perfect cell's highest level, moved by r²SCAN's step from its k-point to the true top, and the gap of 2.2 eV is HSE06's by our DFT code.", "As the Fermi level rises through the gap, the defect's charge goes from +2 to +1, then 0, then −1, then −2. (+2/+1) lies 0.11 eV above the valence-band top and 2.07 eV below the conduction-band bottom. (+1/0) lies 0.84 eV above the valence-band top and 1.34 eV below the conduction-band bottom. (0/−1) lies 1.82 eV above the valence-band top and 0.36 eV below the conduction-band bottom. (−1/−2) lies 2.01 eV above the valence-band top and 0.18 eV below the conduction-band bottom.", "Counting from the valence-band top, the study from r²SCAN+rVV10's energies, in the same gap, has (+2/+1) at 0.16 eV; (+1/0) at 0.74 eV; (0/−1) at 1.74 eV; (−1/−2) at 1.91 eV.", "At a charge of +2, it has 3 S at 2.07 to 2.65 Å, where Cd had 4 S at 2.53 Å (of which 1 S is now 2.74 Å away). At a charge of +1, with one unpaired electron and 81% of the atoms' spin on three S, it has 2 S at 2.08 to 2.13 Å, where Cd had 4 S at 2.53 Å (of which 2 S are now 2.90 to 2.93 Å away), and lies 0.5 Å off the site. At a charge of 0, it has 3 S at 2.23 to 2.45 Å, where Cd had 4 S at 2.53 Å (of which 1 S is now 3.32 Å away), and lies 0.9 Å off the site. At a charge of −1, with one unpaired electron and 62% of the atoms' spin on one S, it has 1 S at 2.10 Å, where Cd had 4 S at 2.53 Å (of which 3 S are now 2.76 to 3.38 Å away), and lies 1.2 Å off the site. At a charge of −2, it has 1 S at 2.10 Å, where Cd had 4 S at 2.53 Å (of which 3 S are now 3.15 to 3.62 Å away), and lies 1.8 Å off the site, and one S atom has moved 1.0 Å away from the defect's site.", "That near the valence-band top, and at so high a charge, (+2/+1) may not lie in the gap at all, given the error of the correction for the cell's size. That near the conduction-band bottom, and at so high a charge, (−1/−2) may not lie in the gap at all, given the error of the correction for the cell's size.", "The charge −1 is stable by only 0.09 eV, which is within this method's error, so it may not be stable at all."]}, "run_times": {"this_property": ["Our DFT code, r²SCAN single point, 2 runs (8 atoms): 5 s (72 k-points) and 13 s (243 k-points) on 4 vCPUs (AMD EPYC).", "Our DFT code, r²SCAN single point with band energies, 3 runs (8 atoms): from 8 s (72 k-points, bands at 46 k-points) to 10 s (147 k-points, bands at 4 k-points) on 4 vCPUs (AMD EPYC), summing to 27 s.", "Our DFT code, HSE06 single point (8 atoms, 72 k-points): 27 s on 16 vCPUs (AMD EPYC).", "Our DFT code, r²SCAN DFPT Γ-point phonons, permittivity and Born charges with their ground state (8 atoms, 98 k-points, 300-point k-mesh for the density and further k-points of its own for the field's response): 65 s on 16 vCPUs (AMD EPYC).", "pydefect, finite-size charge corrections, 30 runs: 2 to 3 s each on 4 vCPUs, summing to 79 s.", "Its runs, timed or not, include those on the perfect crystal, and the semilocal search for the defect's structures."]}}